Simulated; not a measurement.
{"formula": "K2CrO4", "space_group": "Pnma", "property": "refractive index and optical absorption", "method": {"name": "r²SCAN by independent particles, moved to HSE06's gap, without excitons, local fields, phonons or spin–orbit coupling", "program": "dft", "known_error": "In our tests on 54 crystals with direct gaps over 1.2 eV, it missed the refractive index measured below the gap by 3% on average, while Abbe numbers were about a quarter too high, and absorption near the edge was often only half the measured."}, "notes": ["The chromate ion also absorbs light below this gap, by an excitation within the ion, so the gap is no edge of absorption. The onsets and the Abbe number are then too high, and the index too low.", "The onsets share the error of HSE06's gap. We have no test on chromates, and in our tests on 35 oxides of other early transition metals with wide gaps, HSE06 lay 1.0 eV above the measured edge of absorption on average.", "The remaining notes are on the crystal's structure and ground state.", "In a chromate or an alkali metal's vanadate, the gap in r²SCAN can be too wide, as four were by 15 to 23% in our tests."], "structure": {"cell": {"a": 7.632, "b": 5.857, "c": 10.349}, "sites": [["K", "4c", 0.0125, 0.25, 0.1978], ["K", "4c", 0.3363, 0.25, 0.9157], ["Cr", "4c", 0.2713, 0.25, 0.5782], ["O", "4c", 0.1996, 0.25, 0.4282], ["O", "4c", 0.4856, 0.25, 0.581], ["O", "8d", 0.1962, 0.0214, 0.6513]], "relaxed_in": "r²SCAN", "starting_structure": "a measured one from the Crystallography Open Database"}, "values": {"refractive_index_at_long_wavelengths": 1.83, "electronic_permittivity": 3.35, "refractive_index_at_589_nm": 1.89, "refractive_index_at_589_nm_by_polarisation": {"along a": 1.9, "along b": 1.88, "along c": 1.88}, "birefringence_at_long_wavelengths": 0.02, "birefringence_at_589_nm": 0.022, "abbe_number": 21, "onset_of_direct_absorption_at_1_per_μm_eV": 4.57, "onset_above_band_gap_eV": 0.05, "onset_of_direct_absorption_at_10_per_μm_eV": 4.63, "direct_absorption_at_589_nm_per_μm": 0, "efficiency_of_an_ideal_solar_cell_0.5_μm_thick_by_direct_absorption_percent": 0.0}, "measured": ["Measured: refractive index 1.74 (orthorhombic, at 589 nm, 298 K, anisotropic crystal).", "Measured: refractive index 1.722 (tarapacaite, α, orthorhombic, single crystal, at 589 nm).", "Measured: refractive index 1.74 (rhombic, at 589 nm).", "Measured: refractive index 1.7261 (tarapacaite, at 589 nm).", "Measured: refractive index 1.7261 (tarapacaite, anisotropic crystal)."], "ground_state": {"method": "r²SCAN", "program": "dft", "energy_above_hull_meV_per_atom": 0, "magnetic_order": "none"}, "notes_on_the_results": {"notes": ["Every transition is moved up by 1.18 eV, which makes the least direct gap 4.52 eV, as in HSE06. That is also its band gap.", "The transition across r²SCAN's least direct gap, at Γ, is forbidden or nearly so: its Kane energy 2|p|²/m is under 0.01 eV. The first transition at that point whose mean Kane energy is 1 eV or more lies 0.36 eV higher.", "The polarisations' onsets lie close together: their spread, from where one reaches 1 per μm to where all do, is 0.07 eV.", "Up to 12 eV, the mean ε₂, smoothed, has 5 peaks, of which the lowest in energy and the most prominent are 7.4 at 5.0 eV, 4.6 at 6.8 eV, 6.1 at 8.4 eV and 3.8 at 9.8 eV."]}, "run_times": {"this_property": ["HSE06 single point with band energies (28 atoms, 18 k-points, bands at 1 k-point): 96 s on 16 vCPUs (AMD EPYC).", "r²SCAN single point with independent-particle optics, 2 runs (28 atoms, 36 k-points): 20 s (1 k-point for the optics, 67 empty bands) and 5.7 min (114 empty bands) on 4 vCPUs (AMD EPYC).", "Together these used 50 vCPU-minutes."]}}